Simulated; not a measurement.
{"formula": "Y3BiO7", "space_group": "Cmcm", "property": "band gap under pressure", "method": {"name": "r²SCAN, from cells of slightly less and more volume with the shape and atoms relaxed, at 0 K", "program": "dft", "known_error": "In our tests of r²SCAN on nine mostly stiff crystals without moments, the gap's dE/d ln V was on average 1.0 eV from the measured one and its dE/dP 7 meV per GPa, though a soft crystal's error per GPa can be many times that."}, "notes": ["The slopes leave out spin–orbit coupling, which can change them.", "The remaining notes are on the crystal's structure and ground state.", "The gap in r²SCAN is typically 20 to 30% too narrow, by our tests."], "caution": "The crystal's structure or ground state is in some doubt; see the notes after the results.", "values": {"gap_slope_with_pressure_meV_per_GPa": 24.6, "gap_slope_with_log_volume_eV": -3.87, "least_direct_gap_slope_with_log_volume_eV": -4.06, "hydrostatic_bulk_modulus_GPa": 157}, "structure": {"cell": {"a": 7.518, "b": 10.638, "c": 7.605}, "sites": [["Y", "4a", 0, 0, 0], ["Y", "8g", 0.2339, 0.2644, 0.25], ["Bi", "4b", 0, 0.5, 0], ["O", "4c", 0, 0.1372, 0.25], ["O", "4c", 0, 0.4169, 0.25], ["O", "4c", 0, 0.8689, 0.25], ["O", "16h", 0.2073, 0.3736, 0.53]], "relaxed_in": "r²SCAN", "starting_structure": "a calculated one from the Alexandria database"}, "ground_state": {"method": "r²SCAN", "program": "dft", "energy_above_hull_meV_per_atom": 11, "band_gap_eV": 1.92, "band_gap_with_spin_orbit_eV": 1.95, "magnetic_order": "none"}, "notes_on_the_results": {"notes": ["With 2% less and more volume (steps of 0.02 in ln V), and the shape and atoms relaxed, the pressure changes by +3.28 and −3.00 GPa, which is a bulk modulus of 157 GPa. Each 1% of volume changes a by 0.38%, b by 0.32% and c by 0.30%.", "The r²SCAN gap changes by +78 meV when squeezed and by −76 meV when stretched, so dE/d ln V is −3.87 eV and dE/dP is 24.6 meV per GPa.", "The least direct gap changes by +82 meV when squeezed and by −80 meV when stretched, so its dE/d ln V is −4.06 eV and its dE/dP is 25.9 meV per GPa.", "The remaining notes are on the crystal's structure and ground state.", "The crystal lies 11 meV per atom above another structure of this formula, one built by analogy with a form of Tb₃SbO₇, in space group P-1."]}, "run_times": {"this_property": ["r²SCAN relaxation in a fixed cell, 6 runs (22 atoms, 128 k-points): from 11 s (2 steps) to 22 s (4 steps) on 16 vCPUs (AMD EPYC), summing to 99 s.", "r²SCAN single point with band energies, 3 runs (22 atoms, 36 k-points, bands at 36 k-points): 8 to 9 s each on 16 vCPUs (AMD EPYC), summing to 26 s.", "Together these used 33 vCPU-minutes."]}}